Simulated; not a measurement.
{"formula": "NbFeCo", "space_group": "Imma", "property": "a calculation that gave no result", "of": {"calculation": "magnetocrystalline anisotropy", "settings": {"functional": "r2SCAN", "self-consistent": false}}, "method": {"name": "magnetocrystalline anisotropy, for the crystal as relaxed in r²SCAN", "program": "dft"}, "notes": ["The remaining notes are on the crystal's structure and ground state.", "r²SCAN puts the magnetic metals Cr, Fe and Co too low in energy beside many of their compounds, so one that has been made can seem unstable, most of all where that element is among its competing phases.", "r²SCAN can give a metal moments that are too large, or that the real one lacks, and can choose the wrong order."], "structure": {"cell": {"a": 4.889, "b": 4.918, "c": 6.72}, "sites": [["Nb", "4e", 0, 0.25, 0.6291], ["Fe", "4c", 0.25, 0.25, 0.25], ["Co", "4a", 0, 0, 0]], "relaxed_in": "r²SCAN", "starting_structure": "a calculated one from the Alexandria database"}, "ground_state": {"method": "r²SCAN", "program": "dft", "energy_above_hull_meV_per_atom": 93, "magnetic_order": "ferromagnetic"}, "notes_on_the_results": {"notes": ["The anisotropy is not settled, since spin–orbit coupling cants the spins or mixes the levels too strongly for second variation to hold. Second variation gives K = 3485.21 MJ/m³, which isn't given as a value. Spin–orbit coupling is added to the collinear state by second variation. In r²SCAN the spin moments within atomic spheres are Nb 0.19, Fe 2.68, Co 1.71 μB. The net spin moment gives μ₀M = 1.26 T. The magnetic atoms are taken to be those of Fe and Co. The finest k-mesh has 4,096 points, with 56 empty bands and a smearing of 0.1 eV."]}, "run_times": {"this_calculation": ["r²SCAN single point with force-theorem magnetic anisotropy (6 atoms, 8×8×8 k-mesh, spin-polarised): 73 s on 4 vCPUs (AMD EPYC).", "r²SCAN single point with force-theorem magnetic anisotropy (6 atoms, 8×8×8 k-mesh, 16×16×16 k-mesh for the non-self-consistent bands, spin-polarised): 72 s on 16 vCPUs (AMD EPYC).", "pymatgen, Ewald sums of magnetic dipoles: 1 s on 4 vCPUs (AMD EPYC).", "Together these used 24 vCPU-minutes."]}}